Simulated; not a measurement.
{"material": "amorphous Ca₀.₇Hf₀.₃O₁.₃ on GaN", "family": "amorphous insulators on GaN and silicon carbide", "design": {"channel": "GaN", "host": "Ca", "guest": "Hf", "share": 0.3, "nitrogen": 0}, "what": "one periodic stack of amorphous Ca₀.₇Hf₀.₃O₁.₃ and GaN(0001), with two interfaces", "formula": "Ca35Ga120Hf15H18N120O74", "method": "Quenched from the melt with the learned potential PET-MAD, and partly relaxed in r²SCAN with the channel's inner planes held. The barriers use this stack's line-up, HSE06 edges for the channel, and dielectric-dependent PBE0 edges for the vibrating glass. The channel is two mirrored halves, whose backs are capped with hydrogen and face each other across a gap.", "check_against_measurements": {"summary": "Barriers for holes were compared with 18 photoemission values from three groups, mostly of simple oxides on GaN. A change of insulator within one group's values was 0.63 eV off, against 1.03 eV for predicting no change, but among the metal oxides alone it was hardly better than predicting no change. Barriers for electrons failed the same check (1.6 eV off, no better than no change), and oxynitrides, the interface's own dipole and the other properties are unchecked.", "properties": {"barrier for holes": {"bar": "missed, with an error in a change of 0.63 eV, where 0.5 was allowed and predicting no change gives 1.03", "least_change_taken_as_resolved": "0.65 eV"}}, "failed": {"barrier for electrons": "an error in a change of 1.63 eV, against a bar of 0.50 and 1.60 for predicting no change"}}, "known_limit": "Against 12 measured cases on GaN and SiC, ten of this method's conduction edges were within about 0.8 eV, as often high as low. MgO's was about 3 eV too low, and that of an oxide of Al and Ti 1.5 eV too high. So a change in the barrier for electrons between insulators was no better than predicting none.", "caveats": ["By our own rule, a cell is partly crystallised if its cations' strongest Bragg peak is over half a perfect crystal's. Glassy ones have 0.15 to 0.4 of it, and some lie between.", "The hybrid's gaps of these glasses can miss those of real films by about 2 eV either way. Silica's is 9.9 eV against a measured 8.9 (Afanas'ev and Stesmans, 2000), and MgO's barriers on GaN are 2.3 eV for holes and 0.1 for electrons, against a measured 1.2 and 2.8 (Supardan and colleagues, 2019)."], "quench_ps": 13.8, "partly_crystallised": false, "strongest_bragg_peak_of_the_cations": 0.312, "barriers_ev": {"electrons": 1.836, "holes": 0.55}, "r2scan_gap_at_one_k_point_ev": 1.625, "largest_force_left_ev_angstrom": 0.085, "structure_from_learned_potential": {"lattice_angstrom": [[9.567, 5.524, 0.0], [-9.567, 5.524, 0.0], [0.0, 0.0, 50.733]], "sites_fractional": [["Ga", 0.9958, 0.4996, 0.5537], ["Ga", 0.1627, 0.8362, 0.5445], ["Ga", 0.0028, 0.0142, 0.5542], ["Ga", 0.1728, 0.3421, 0.5551], ["Ga", 0.3418, 0.6783, 0.5565], ["Ga", 0.3314, 0.1646, 0.5551], ["Ga", 0.495, 0.4978, 0.5584], ["Ga", 0.6681, 0.8347, 0.5519], ["Ga", 0.4971, 0.0014, 0.5514], ["Ga", 0.6734, 0.3517, 0.5564], ["Ga", 0.8394, 0.6746, 0.5537], ["Ga", 0.8294, 0.167, 0.5425], ["N", 0.1672, 0.6681, 0.5418], ["N", 0.3321, 0.002, 0.5386], ["N", 0.1717, 0.1756, 0.5409], ["N", 0.3356, 0.51, 0.5419], ["N", 0.502, 0.837, 0.5398], ["N", 0.4994, 0.333, 0.5424], ["N", 0.6658, 0.6644, 0.542], ["N", 0.8332, 0.0011, 0.5385], ["N", 0.6646, 0.1754, 0.5411], ["N", 0.8364, 0.507, 0.54], ["N", 0.0005, 0.8461, 0.5394], ["N", 0.0007, 0.3352, 0.54], ["Ga", 0.1677, 0.6646, 0.5018], ["Ga", 0.3346, 0.0028, 0.5005], ["Ga", 0.168, 0.1682, 0.5027], ["Ga", 0.3351, 0.5017, 0.5034], ["Ga", 0.4995, 0.8324, 0.5018], ["Ga", 0.4998, 0.334, 0.5036], ["Ga", 0.6652, 0.6642, 0.503], ["Ga", 0.8334, 0.9971, 0.5003], ["Ga", 0.6633, 0.1687, 0.5012], ["Ga", 0.833, 0.5003, 0.5021], ["Ga", 0.9973, 0.8345, 0.5009], ["Ga", 0.0041, 0.3365, 0.5011], ["N", 0.0, 0.5, 0.4892], ["N", 0.1667, 0.8333, 0.4892], ["N", 0.0, 0.0, 0.4892], ["N", 0.1667, 0.3333, 0.4892], ["N", 0.3333, 0.6667, 0.4892], ["N", 0.3333, 0.1667, 0.4892], ["N", 0.5, 0.5, 0.4892], ["N", 0.6667, 0.8333, 0.4892], ["N", 0.5, 0.0, 0.4892], ["N", 0.6667, 0.3333, 0.4892], ["N", 0.8333, 0.6667, 0.4892], ["N", 0.8333, 0.1667, 0.4892], ["Ga", 0.0, 0.5, 0.4507], ["Ga", 0.1667, 0.8333, 0.4507], ["Ga", 0.0, 0.0, 0.4507], ["Ga", 0.1667, 0.3333, 0.4507], ["Ga", 0.3333, 0.6667, 0.4507], ["Ga", 0.3333, 0.1667, 0.4507], ["Ga", 0.5, 0.5, 0.4507], ["Ga", 0.6667, 0.8333, 0.4507], ["Ga", 0.5, 0.0, 0.4507], ["Ga", 0.6667, 0.3333, 0.4507], ["Ga", 0.8333, 0.6667, 0.4507], ["Ga", 0.8333, 0.1667, 0.4507], ["N", 0.1667, 0.6667, 0.438], ["N", 0.3333, 1.0, 0.438], ["N", 0.1667, 0.1667, 0.438], ["N", 0.3333, 0.5, 0.438], ["N", 0.5, 0.8333, 0.438], ["N", 0.5, 0.3333, 0.438], ["N", 0.6667, 0.6667, 0.438], ["N", 0.8333, 1.0, 0.438], ["N", 0.6667, 0.1667, 0.438], ["N", 0.8333, 0.5, 0.438], ["N", 0.0, 0.8333, 0.438], ["N", 1.0, 0.3333, 0.438], ["Ga", 0.1667, 0.6667, 0.3995], ["Ga", 0.3333, 1.0, 0.3995], ["Ga", 0.1667, 0.1667, 0.3995], ["Ga", 0.3333, 0.5, 0.3995], ["Ga", 0.5, 0.8333, 0.3995], ["Ga", 0.5, 0.3333, 0.3995], ["Ga", 0.6667, 0.6667, 0.3995], ["Ga", 0.8333, 1.0, 0.3995], ["Ga", 0.6667, 0.1667, 0.3995], ["Ga", 0.8333, 0.5, 0.3995], ["Ga", 0.0, 0.8333, 0.3995], ["Ga", 1.0, 0.3333, 0.3995], ["N", 0.0, 0.5, 0.3868], ["N", 0.1667, 0.8333, 0.3868], ["N", 0.0, 0.0, 0.3868], ["N", 0.1667, 0.3333, 0.3868], ["N", 0.3333, 0.6667, 0.3868], ["N", 0.3333, 0.1667, 0.3868], ["N", 0.5, 0.5, 0.3868], ["N", 0.6667, 0.8333, 0.3868], ["N", 0.5, 0.0, 0.3868], ["N", 0.6667, 0.3333, 0.3868], ["N", 0.8333, 0.6667, 0.3868], ["N", 0.8333, 0.1667, 0.3868], ["Ga", 0.0, 0.5, 0.3483], ["Ga", 0.1667, 0.8333, 0.3483], ["Ga", 0.0, 0.0, 0.3483], ["Ga", 0.1667, 0.3333, 0.3483], ["Ga", 0.3333, 0.6667, 0.3483], ["Ga", 0.3333, 0.1667, 0.3483], ["Ga", 0.5, 0.5, 0.3483], ["Ga", 0.6667, 0.8333, 0.3483], ["Ga", 0.5, 0.0, 0.3483], ["Ga", 0.6667, 0.3333, 0.3483], ["Ga", 0.8333, 0.6667, 0.3483], ["Ga", 0.8333, 0.1667, 0.3483], ["N", 0.1667, 0.6667, 0.3357], ["N", 0.3333, 1.0, 0.3357], ["N", 0.1667, 0.1667, 0.3357], ["N", 0.3333, 0.5, 0.3357], ["N", 0.5, 0.8333, 0.3357], ["N", 0.5, 0.3333, 0.3357], ["N", 0.6667, 0.6667, 0.3357], ["N", 0.8333, 1.0, 0.3357], ["N", 0.6667, 0.1667, 0.3357], ["N", 0.8333, 0.5, 0.3357], ["N", 0.0, 0.8333, 0.3357], ["N", 1.0, 0.3333, 0.3357], ["H", 0.3333, 1.0, 0.3156], ["H", 0.1667, 0.1667, 0.3156], ["H", 0.3333, 0.5, 0.3156], ["H", 0.5, 0.8333, 0.3156], ["H", 0.6667, 0.6667, 0.3156], ["H", 0.6667, 0.1667, 0.3156], ["H", 0.8333, 0.5, 0.3156], ["H", 0.0, 0.8333, 0.3156], ["H", 1.0, 0.3333, 0.3156], ["Ga", 0.0015, 0.4985, 0.9997], ["Ga", 0.1672, 0.83, 0.0019], ["Ga", 0.993, 0.9944, 0.0008], ["Ga", 0.1642, 0.3312, 0.0078], ["Ga", 0.3343, 0.6653, 0.0003], ["Ga", 0.3307, 0.1641, 0.9977], ["Ga", 0.4987, 0.4926, 0.9986], ["Ga", 0.6652, 0.8312, 0.9999], ["Ga", 0.4994, 0.9999, 0.9996], ["Ga", 0.6718, 0.3294, 0.9981], ["Ga", 0.8315, 0.6638, 0.9992], ["Ga", 0.8281, 0.159, 0.0005], ["N", 0.1678, 0.6627, 0.0133], ["N", 0.3328, 0.0013, 0.0126], ["N", 0.1648, 0.163, 0.0122], ["N", 0.3345, 0.4959, 0.0132], ["N", 0.4998, 0.8334, 0.0125], ["N", 0.4999, 0.3274, 0.0108], ["N", 0.6627, 0.6619, 0.012], ["N", 0.8285, 0.9947, 0.0138], ["N", 0.6642, 0.1635, 0.0132], ["N", 0.8346, 0.4993, 0.0123], ["N", 0.9987, 0.8303, 0.0128], ["N", 0.9962, 0.3291, 0.0133], ["Ga", 0.1667, 0.6658, 0.0514], ["Ga", 0.3341, 0.0007, 0.051], ["Ga", 0.167, 0.164, 0.0518], ["Ga", 0.336, 0.5017, 0.052], ["Ga", 0.5007, 0.8343, 0.051], ["Ga", 0.5005, 0.3323, 0.0501], ["Ga", 0.6665, 0.6663, 0.0507], ["Ga", 0.8322, 0.9992, 0.0516], ["Ga", 0.6658, 0.1665, 0.0511], ["Ga", 0.8331, 0.4999, 0.0507], ["Ga", 0.9993, 0.8322, 0.0512], ["Ga", 0.9973, 0.333, 0.0521], ["N", 0.0, 0.5, 0.0638], ["N", 0.1667, 0.8333, 0.0638], ["N", 0.0, 0.0, 0.0638], ["N", 0.1667, 0.3333, 0.0638], ["N", 0.3333, 0.6667, 0.0638], ["N", 0.3333, 0.1667, 0.0638], ["N", 0.5, 0.5, 0.0638], ["N", 0.6667, 0.8333, 0.0638], ["N", 0.5, 0.0, 0.0638], ["N", 0.6667, 0.3333, 0.0638], ["N", 0.8333, 0.6667, 0.0638], ["N", 0.8333, 0.1667, 0.0638], ["Ga", 0.0, 0.5, 0.1024], ["Ga", 0.1667, 0.8333, 0.1024], ["Ga", 0.0, 0.0, 0.1024], ["Ga", 0.1667, 0.3333, 0.1024], ["Ga", 0.3333, 0.6667, 0.1024], ["Ga", 0.3333, 0.1667, 0.1024], ["Ga", 0.5, 0.5, 0.1024], ["Ga", 0.6667, 0.8333, 0.1024], ["Ga", 0.5, 0.0, 0.1024], ["Ga", 0.6667, 0.3333, 0.1024], ["Ga", 0.8333, 0.6667, 0.1024], ["Ga", 0.8333, 0.1667, 0.1024], ["N", 0.1667, 0.6667, 0.115], ["N", 0.3333, 1.0, 0.115], ["N", 0.1667, 0.1667, 0.115], ["N", 0.3333, 0.5, 0.115], ["N", 0.5, 0.8333, 0.115], ["N", 0.5, 0.3333, 0.115], ["N", 0.6667, 0.6667, 0.115], ["N", 0.8333, 1.0, 0.115], ["N", 0.6667, 0.1667, 0.115], ["N", 0.8333, 0.5, 0.115], ["N", 0.0, 0.8333, 0.115], ["N", 1.0, 0.3333, 0.115], ["Ga", 0.1667, 0.6667, 0.1536], ["Ga", 0.3333, 1.0, 0.1536], ["Ga", 0.1667, 0.1667, 0.1536], ["Ga", 0.3333, 0.5, 0.1536], ["Ga", 0.5, 0.8333, 0.1536], ["Ga", 0.5, 0.3333, 0.1536], ["Ga", 0.6667, 0.6667, 0.1536], ["Ga", 0.8333, 1.0, 0.1536], ["Ga", 0.6667, 0.1667, 0.1536], ["Ga", 0.8333, 0.5, 0.1536], ["Ga", 0.0, 0.8333, 0.1536], ["Ga", 1.0, 0.3333, 0.1536], ["N", 0.0, 0.5, 0.1662], ["N", 0.1667, 0.8333, 0.1662], ["N", 0.0, 0.0, 0.1662], ["N", 0.1667, 0.3333, 0.1662], ["N", 0.3333, 0.6667, 0.1662], ["N", 0.3333, 0.1667, 0.1662], ["N", 0.5, 0.5, 0.1662], ["N", 0.6667, 0.8333, 0.1662], ["N", 0.5, 0.0, 0.1662], ["N", 0.6667, 0.3333, 0.1662], ["N", 0.8333, 0.6667, 0.1662], ["N", 0.8333, 0.1667, 0.1662], ["Ga", 0.0, 0.5, 0.2048], ["Ga", 0.1667, 0.8333, 0.2048], ["Ga", 0.0, 0.0, 0.2048], ["Ga", 0.1667, 0.3333, 0.2048], ["Ga", 0.3333, 0.6667, 0.2048], ["Ga", 0.3333, 0.1667, 0.2048], ["Ga", 0.5, 0.5, 0.2048], ["Ga", 0.6667, 0.8333, 0.2048], ["Ga", 0.5, 0.0, 0.2048], ["Ga", 0.6667, 0.3333, 0.2048], ["Ga", 0.8333, 0.6667, 0.2048], ["Ga", 0.8333, 0.1667, 0.2048], ["N", 0.1667, 0.6667, 0.2174], ["N", 0.3333, 1.0, 0.2174], ["N", 0.1667, 0.1667, 0.2174], ["N", 0.3333, 0.5, 0.2174], ["N", 0.5, 0.8333, 0.2174], ["N", 0.5, 0.3333, 0.2174], ["N", 0.6667, 0.6667, 0.2174], ["N", 0.8333, 1.0, 0.2174], ["N", 0.6667, 0.1667, 0.2174], ["N", 0.8333, 0.5, 0.2174], ["N", 0.0, 0.8333, 0.2174], ["N", 1.0, 0.3333, 0.2174], ["H", 0.3333, 1.0, 0.2375], ["H", 0.1667, 0.1667, 0.2375], ["H", 0.3333, 0.5, 0.2375], ["H", 0.5, 0.8333, 0.2375], ["H", 0.6667, 0.6667, 0.2375], ["H", 0.6667, 0.1667, 0.2375], ["H", 0.8333, 0.5, 0.2375], ["H", 0.0, 0.8333, 0.2375], ["H", 1.0, 0.3333, 0.2375], ["Hf", 0.32, 0.9856, 0.9452], ["Hf", 0.0037, 0.9965, 0.8318], ["O", 0.7808, 0.6377, 0.6366], ["O", 0.1189, 0.6854, 0.7532], ["Ca", 0.6731, 0.4731, 0.9363], ["Ca", 0.1889, 0.8853, 0.7788], ["O", 0.9125, 0.7511, 0.6989], ["O", 0.0954, 0.0778, 0.7042], ["O", 0.7425, 0.2277, 0.7902], ["O", 0.8986, 0.7056, 0.5875], ["O", 0.3363, 0.802, 0.7919], ["Ca", 0.3491, 0.7645, 0.8848], ["O", 0.6063, 0.1209, 0.6886], ["Ca", 0.2056, 0.3113, 0.7826], ["Ca", 0.6005, 0.2289, 0.7312], ["O", 0.8334, 0.9555, 0.6872], ["O", 0.6978, 0.387, 0.5924], ["O", 0.8299, 0.6731, 0.9629], ["Hf", 0.88, 0.4159, 0.7783], ["O", 0.4055, 0.9582, 0.6428], ["Ca", 0.9957, 0.6764, 0.8269], ["O", 0.376, 0.0675, 0.7564], ["O", 0.9884, 0.2314, 0.6408], ["O", 0.3595, 0.6469, 0.9657], ["O", 0.461, 0.2446, 0.6475], ["Ca", 0.175, 0.5372, 0.6117], ["O", 0.0356, 0.8906, 0.9246], ["Ca", 0.1133, 0.893, 0.8848], ["Ca", 0.8581, 0.8518, 0.6134], ["Ca", 0.1272, 0.4584, 0.8357], ["Ca", 0.0885, 0.7857, 0.6688], ["O", 0.3048, 0.1092, 0.5899], ["Hf", 0.2177, 0.6055, 0.7757], ["O", 0.0384, 0.299, 0.9267], ["O", 0.6954, 0.1032, 0.6157], ["O", 0.8149, 0.1544, 0.9653], ["O", 0.7484, 0.1856, 0.9132], ["Ca", 0.431, 0.729, 0.6693], ["Ca", 0.9011, 0.6388, 0.7394], ["Ca", 0.762, 0.7349, 0.7902], ["O", 0.4011, 0.6346, 0.9132], ["O", 0.0179, 0.4922, 0.964], ["O", 0.1646, 0.3237, 0.6837], ["Ca", 0.8334, 0.0886, 0.7794], ["Hf", 0.2579, 0.0949, 0.7283], ["Ca", 0.7667, 0.2061, 0.6543], ["O", 0.3404, 0.6259, 0.7451], ["O", 0.5313, 0.7917, 0.8604], ["O", 0.0471, 0.3754, 0.7652], ["O", 0.8175, 0.8324, 0.8311], ["Hf", 0.8814, 0.553, 0.6155], ["O", 0.8691, 0.0507, 0.7368], ["O", 0.4693, 0.9878, 0.5865], ["O", 0.8115, 0.954, 0.9121], ["Ca", 0.9186, 0.2225, 0.6002], ["Hf", 0.5642, 0.8995, 0.6104], ["O", 0.7692, 0.7548, 0.7457], ["O", 0.6414, 0.8673, 0.7877], ["Ca", 0.194, 0.5252, 0.9348], ["O", 0.4862, 0.0016, 0.9629], ["O", 0.1863, 0.8257, 0.9661], ["O", 0.6813, 0.8574, 0.5875], ["O", 0.0597, 0.0108, 0.6455], ["Hf", 0.016, 0.1245, 0.6707], ["Ca", 0.4725, 0.7473, 0.8191], ["O", 0.8627, 0.4786, 0.9172], ["Ca", 0.5281, 0.0177, 0.7809], ["Hf", 0.5134, 0.6478, 0.9432], ["Ca", 0.0437, 0.4352, 0.6732], ["Ca", 0.712, 0.7864, 0.8758], ["O", 0.1598, 0.6517, 0.8562], ["O", 0.9303, 0.6778, 0.8699], ["O", 0.5566, 0.8376, 0.7045], ["O", 0.4305, 0.227, 0.7052], ["O", 0.7058, 0.3357, 0.9629], ["O", 0.8446, 0.5825, 0.7879], ["Ca", 0.6563, 0.0002, 0.937], ["Ca", 0.0575, 0.269, 0.7262], ["O", 0.1123, 0.9115, 0.8193], ["Hf", 0.8599, 0.3167, 0.9407], ["O", 0.6294, 0.0452, 0.7424], ["O", 0.8785, 0.427, 0.6445], ["O", 0.6128, 0.8261, 0.6413], ["O", 0.1989, 0.6567, 0.682], ["Ca", 0.5706, 0.7756, 0.7467], ["O", 0.9858, 0.0456, 0.5888], ["O", 0.1413, 0.6552, 0.9096], ["O", 0.2546, 0.265, 0.7422], ["O", 0.8877, 0.2153, 0.6925], ["O", 0.0266, 0.1459, 0.8068], ["O", 0.2983, 0.1426, 0.9607], ["O", 0.6641, 0.8244, 0.9624], ["O", 0.3026, 0.5221, 0.8034], ["Ca", 0.5449, 0.478, 0.6321], ["O", 0.3536, 0.7178, 0.593], ["O", 0.9803, 0.4702, 0.5892], ["O", 0.0467, 0.5324, 0.8038], ["O", 0.3262, 0.9578, 0.9076], ["O", 0.9675, 0.3716, 0.8675], ["O", 0.4952, 0.5613, 0.67], ["Ca", 0.1829, 0.1833, 0.6128], ["Hf", 0.4272, 0.0932, 0.6732], ["Ca", 0.2563, 0.8853, 0.6074], ["Ca", 0.5278, 0.1838, 0.6095], ["Ca", 0.2831, 0.7685, 0.7196], ["Hf", 0.9917, 0.5477, 0.8834], ["O", 0.965, 0.9959, 0.9658], ["Ca", 0.7203, 0.7299, 0.6718], ["Hf", 0.7172, 0.0352, 0.7086], ["O", 0.0768, 0.9314, 0.7466], ["O", 0.0413, 0.0519, 0.8689], ["Hf", 0.8473, 0.8434, 0.9389], ["O", 0.152, 0.3472, 0.5905], ["O", 0.6793, 0.6705, 0.9199], ["O", 0.0848, 0.6919, 0.6261], ["Ca", 0.0122, 0.6734, 0.9418], ["Ca", 0.3752, 0.3976, 0.6986], ["O", 0.4613, 0.4661, 0.5928], ["Ca", 0.11, 0.1434, 0.9374], ["Ca", 0.9122, 0.1732, 0.8892], ["O", 0.8077, 0.4103, 0.742], ["O", 0.2685, 0.9547, 0.6971], ["Hf", 0.9224, 0.9072, 0.7217], ["O", 0.4943, 0.4799, 0.9617]]}, "structure_after_r2scan": {"lattice_angstrom": [[9.567, 5.524, 0.0], [-9.567, 5.524, 0.0], [0.0, 0.0, 50.733]], "sites_fractional": [["Ga", 0.9982, 0.5036, 0.5523], ["Ga", 0.1665, 0.8359, 0.545], ["Ga", 0.0021, 0.0055, 0.5552], ["Ga", 0.1675, 0.3426, 0.5553], ["Ga", 0.3431, 0.6773, 0.5565], ["Ga", 0.3338, 0.1699, 0.5551], ["Ga", 0.4991, 0.501, 0.5587], ["Ga", 0.6655, 0.8399, 0.5523], ["Ga", 0.4948, 0.9992, 0.5527], ["Ga", 0.676, 0.3491, 0.5557], ["Ga", 0.8352, 0.6712, 0.5524], ["Ga", 0.832, 0.167, 0.5445], ["N", 0.171, 0.6693, 0.5408], ["N", 0.3326, 0.0049, 0.5391], ["N", 0.1683, 0.1739, 0.5418], ["N", 0.3358, 0.5073, 0.5424], ["N", 0.4997, 0.8379, 0.5395], ["N", 0.5029, 0.3362, 0.5423], ["N", 0.6652, 0.67, 0.5417], ["N", 0.8366, 0.0022, 0.5392], ["N", 0.6648, 0.1718, 0.5415], ["N", 0.8355, 0.5061, 0.5392], ["N", 0.0012, 0.8405, 0.5395], ["N", 0.9994, 0.3369, 0.5396], ["Ga", 0.1684, 0.6651, 0.5017], ["Ga", 0.335, 0.0032, 0.501], ["Ga", 0.1673, 0.1681, 0.5032], ["Ga", 0.335, 0.5014, 0.5037], ["Ga", 0.4991, 0.8328, 0.5019], ["Ga", 0.5004, 0.3347, 0.5036], ["Ga", 0.6646, 0.6654, 0.5031], ["Ga", 0.8339, 0.9977, 0.501], ["Ga", 0.6639, 0.168, 0.5018], ["Ga", 0.8327, 0.5001, 0.5017], ["Ga", 0.9979, 0.8342, 0.5011], ["Ga", 0.003, 0.3357, 0.5011], ["N", 0.0, 0.5, 0.4892], ["N", 0.1667, 0.8333, 0.4892], ["N", 0.0, 0.0, 0.4892], ["N", 0.1667, 0.3333, 0.4892], ["N", 0.3333, 0.6667, 0.4892], ["N", 0.3333, 0.1667, 0.4892], ["N", 0.5, 0.5, 0.4892], ["N", 0.6667, 0.8333, 0.4892], ["N", 0.5, 0.0, 0.4892], ["N", 0.6667, 0.3333, 0.4892], ["N", 0.8333, 0.6667, 0.4892], ["N", 0.8333, 0.1667, 0.4892], ["Ga", 0.0, 0.5, 0.4507], ["Ga", 0.1667, 0.8333, 0.4507], ["Ga", 0.0, 0.0, 0.4507], ["Ga", 0.1667, 0.3333, 0.4507], ["Ga", 0.3333, 0.6667, 0.4507], ["Ga", 0.3333, 0.1667, 0.4507], ["Ga", 0.5, 0.5, 0.4507], ["Ga", 0.6667, 0.8333, 0.4507], ["Ga", 0.5, 0.0, 0.4507], ["Ga", 0.6667, 0.3333, 0.4507], ["Ga", 0.8333, 0.6667, 0.4507], ["Ga", 0.8333, 0.1667, 0.4507], ["N", 0.1667, 0.6667, 0.438], ["N", 0.3333, 1.0, 0.438], ["N", 0.1667, 0.1667, 0.438], ["N", 0.3333, 0.5, 0.438], ["N", 0.5, 0.8333, 0.438], ["N", 0.5, 0.3333, 0.438], ["N", 0.6667, 0.6667, 0.438], ["N", 0.8333, 1.0, 0.438], ["N", 0.6667, 0.1667, 0.438], ["N", 0.8333, 0.5, 0.438], ["N", 0.0, 0.8333, 0.438], ["N", 1.0, 0.3333, 0.438], ["Ga", 0.1667, 0.6667, 0.3995], ["Ga", 0.3333, 1.0, 0.3995], ["Ga", 0.1667, 0.1667, 0.3995], ["Ga", 0.3333, 0.5, 0.3995], ["Ga", 0.5, 0.8333, 0.3995], ["Ga", 0.5, 0.3333, 0.3995], ["Ga", 0.6667, 0.6667, 0.3995], ["Ga", 0.8333, 1.0, 0.3995], ["Ga", 0.6667, 0.1667, 0.3995], ["Ga", 0.8333, 0.5, 0.3995], ["Ga", 0.0, 0.8333, 0.3995], ["Ga", 1.0, 0.3333, 0.3995], ["N", 0.0, 0.5, 0.3868], ["N", 0.1667, 0.8333, 0.3868], ["N", 0.0, 0.0, 0.3868], ["N", 0.1667, 0.3333, 0.3868], ["N", 0.3333, 0.6667, 0.3868], ["N", 0.3333, 0.1667, 0.3868], ["N", 0.5, 0.5, 0.3868], ["N", 0.6667, 0.8333, 0.3868], ["N", 0.5, 0.0, 0.3868], ["N", 0.6667, 0.3333, 0.3868], ["N", 0.8333, 0.6667, 0.3868], ["N", 0.8333, 0.1667, 0.3868], ["Ga", 0.0, 0.5, 0.3483], ["Ga", 0.1667, 0.8333, 0.3483], ["Ga", 0.0, 0.0, 0.3483], ["Ga", 0.1667, 0.3333, 0.3483], ["Ga", 0.3333, 0.6667, 0.3483], ["Ga", 0.3333, 0.1667, 0.3483], ["Ga", 0.5, 0.5, 0.3483], ["Ga", 0.6667, 0.8333, 0.3483], ["Ga", 0.5, 0.0, 0.3483], ["Ga", 0.6667, 0.3333, 0.3483], ["Ga", 0.8333, 0.6667, 0.3483], ["Ga", 0.8333, 0.1667, 0.3483], ["N", 0.1667, 0.6667, 0.3357], ["N", 0.3333, 1.0, 0.3357], ["N", 0.1667, 0.1667, 0.3357], ["N", 0.3333, 0.5, 0.3357], ["N", 0.5, 0.8333, 0.3357], ["N", 0.5, 0.3333, 0.3357], ["N", 0.6667, 0.6667, 0.3357], ["N", 0.8333, 1.0, 0.3357], ["N", 0.6667, 0.1667, 0.3357], ["N", 0.8333, 0.5, 0.3357], ["N", 0.0, 0.8333, 0.3357], ["N", 1.0, 0.3333, 0.3357], ["H", 0.3333, 1.0, 0.3156], ["H", 0.1667, 0.1667, 0.3156], ["H", 0.3333, 0.5, 0.3156], ["H", 0.5, 0.8333, 0.3156], ["H", 0.6667, 0.6667, 0.3156], ["H", 0.6667, 0.1667, 0.3156], ["H", 0.8333, 0.5, 0.3156], ["H", 0.0, 0.8333, 0.3156], ["H", 1.0, 0.3333, 0.3156], ["Ga", 0.002, 0.4968, 0.9995], ["Ga", 0.1677, 0.8285, 0.0017], ["Ga", 0.9937, 0.9935, 0.0004], ["Ga", 0.1648, 0.3308, 0.0075], ["Ga", 0.3356, 0.6646, 0.9998], ["Ga", 0.3314, 0.1627, 0.9974], ["Ga", 0.4998, 0.4912, 0.9987], ["Ga", 0.6658, 0.8297, 0.9995], ["Ga", 0.5, 0.999, 0.9995], ["Ga", 0.6728, 0.3284, 0.9981], ["Ga", 0.8325, 0.6628, 0.999], ["Ga", 0.828, 0.1571, 0.0005], ["N", 0.1688, 0.6614, 0.0131], ["N", 0.3333, 0.0001, 0.0125], ["N", 0.1657, 0.1623, 0.012], ["N", 0.3356, 0.4953, 0.0131], ["N", 0.501, 0.8326, 0.0123], ["N", 0.5006, 0.326, 0.0109], ["N", 0.6638, 0.6611, 0.0119], ["N", 0.8292, 0.9931, 0.0137], ["N", 0.6647, 0.1624, 0.0132], ["N", 0.8356, 0.4984, 0.0123], ["N", 0.9997, 0.8297, 0.0126], ["N", 0.9961, 0.3273, 0.0133], ["Ga", 0.1669, 0.6657, 0.0512], ["Ga", 0.3342, 0.0006, 0.0508], ["Ga", 0.167, 0.1639, 0.0515], ["Ga", 0.3361, 0.5017, 0.0518], ["Ga", 0.5009, 0.8343, 0.0507], ["Ga", 0.5006, 0.332, 0.05], ["Ga", 0.6667, 0.6663, 0.0505], ["Ga", 0.8321, 0.9989, 0.0514], ["Ga", 0.6657, 0.1663, 0.051], ["Ga", 0.8332, 0.4999, 0.0505], ["Ga", 0.9993, 0.832, 0.051], ["Ga", 0.9973, 0.3328, 0.0519], ["N", 0.0, 0.5, 0.0638], ["N", 0.1667, 0.8333, 0.0638], ["N", 0.0, 0.0, 0.0638], ["N", 0.1667, 0.3333, 0.0638], ["N", 0.3333, 0.6667, 0.0638], ["N", 0.3333, 0.1667, 0.0638], ["N", 0.5, 0.5, 0.0638], ["N", 0.6667, 0.8333, 0.0638], ["N", 0.5, 0.0, 0.0638], ["N", 0.6667, 0.3333, 0.0638], ["N", 0.8333, 0.6667, 0.0638], ["N", 0.8333, 0.1667, 0.0638], ["Ga", 0.0, 0.5, 0.1024], ["Ga", 0.1667, 0.8333, 0.1024], ["Ga", 0.0, 0.0, 0.1024], ["Ga", 0.1667, 0.3333, 0.1024], ["Ga", 0.3333, 0.6667, 0.1024], ["Ga", 0.3333, 0.1667, 0.1024], ["Ga", 0.5, 0.5, 0.1024], ["Ga", 0.6667, 0.8333, 0.1024], ["Ga", 0.5, 0.0, 0.1024], ["Ga", 0.6667, 0.3333, 0.1024], ["Ga", 0.8333, 0.6667, 0.1024], ["Ga", 0.8333, 0.1667, 0.1024], ["N", 0.1667, 0.6667, 0.115], ["N", 0.3333, 1.0, 0.115], ["N", 0.1667, 0.1667, 0.115], ["N", 0.3333, 0.5, 0.115], ["N", 0.5, 0.8333, 0.115], ["N", 0.5, 0.3333, 0.115], ["N", 0.6667, 0.6667, 0.115], ["N", 0.8333, 1.0, 0.115], ["N", 0.6667, 0.1667, 0.115], ["N", 0.8333, 0.5, 0.115], ["N", 0.0, 0.8333, 0.115], ["N", 1.0, 0.3333, 0.115], ["Ga", 0.1667, 0.6667, 0.1536], ["Ga", 0.3333, 1.0, 0.1536], ["Ga", 0.1667, 0.1667, 0.1536], ["Ga", 0.3333, 0.5, 0.1536], ["Ga", 0.5, 0.8333, 0.1536], ["Ga", 0.5, 0.3333, 0.1536], ["Ga", 0.6667, 0.6667, 0.1536], ["Ga", 0.8333, 1.0, 0.1536], ["Ga", 0.6667, 0.1667, 0.1536], ["Ga", 0.8333, 0.5, 0.1536], ["Ga", 0.0, 0.8333, 0.1536], ["Ga", 1.0, 0.3333, 0.1536], ["N", 0.0, 0.5, 0.1662], ["N", 0.1667, 0.8333, 0.1662], ["N", 0.0, 0.0, 0.1662], ["N", 0.1667, 0.3333, 0.1662], ["N", 0.3333, 0.6667, 0.1662], ["N", 0.3333, 0.1667, 0.1662], ["N", 0.5, 0.5, 0.1662], ["N", 0.6667, 0.8333, 0.1662], ["N", 0.5, 0.0, 0.1662], ["N", 0.6667, 0.3333, 0.1662], ["N", 0.8333, 0.6667, 0.1662], ["N", 0.8333, 0.1667, 0.1662], ["Ga", 0.0, 0.5, 0.2048], ["Ga", 0.1667, 0.8333, 0.2048], ["Ga", 0.0, 0.0, 0.2048], ["Ga", 0.1667, 0.3333, 0.2048], ["Ga", 0.3333, 0.6667, 0.2048], ["Ga", 0.3333, 0.1667, 0.2048], ["Ga", 0.5, 0.5, 0.2048], ["Ga", 0.6667, 0.8333, 0.2048], ["Ga", 0.5, 0.0, 0.2048], ["Ga", 0.6667, 0.3333, 0.2048], ["Ga", 0.8333, 0.6667, 0.2048], ["Ga", 0.8333, 0.1667, 0.2048], ["N", 0.1667, 0.6667, 0.2174], ["N", 0.3333, 1.0, 0.2174], ["N", 0.1667, 0.1667, 0.2174], ["N", 0.3333, 0.5, 0.2174], ["N", 0.5, 0.8333, 0.2174], ["N", 0.5, 0.3333, 0.2174], ["N", 0.6667, 0.6667, 0.2174], ["N", 0.8333, 1.0, 0.2174], ["N", 0.6667, 0.1667, 0.2174], ["N", 0.8333, 0.5, 0.2174], ["N", 0.0, 0.8333, 0.2174], ["N", 1.0, 0.3333, 0.2174], ["H", 0.3333, 1.0, 0.2375], ["H", 0.1667, 0.1667, 0.2375], ["H", 0.3333, 0.5, 0.2375], ["H", 0.5, 0.8333, 0.2375], ["H", 0.6667, 0.6667, 0.2375], ["H", 0.6667, 0.1667, 0.2375], ["H", 0.8333, 0.5, 0.2375], ["H", 0.0, 0.8333, 0.2375], ["H", 1.0, 0.3333, 0.2375], ["Hf", 0.3199, 0.9808, 0.945], ["Hf", 0.0002, 0.9703, 0.8311], ["O", 0.773, 0.617, 0.6384], ["O", 0.1106, 0.6534, 0.753], ["Ca", 0.6765, 0.4673, 0.9359], ["Ca", 0.1876, 0.8574, 0.7794], ["O", 0.9127, 0.7312, 0.6989], ["O", 0.1033, 0.0542, 0.7061], ["O", 0.7424, 0.2041, 0.7887], ["O", 0.863, 0.6826, 0.5873], ["O", 0.3368, 0.7762, 0.7905], ["Ca", 0.353, 0.7511, 0.8843], ["O", 0.5824, 0.0766, 0.6888], ["Ca", 0.2034, 0.2854, 0.7835], ["Ca", 0.6002, 0.1974, 0.731], ["O", 0.8634, 0.9565, 0.6833], ["O", 0.7131, 0.3716, 0.5915], ["O", 0.8326, 0.6688, 0.9627], ["Hf", 0.8796, 0.3946, 0.7778], ["O", 0.3942, 0.9325, 0.6428], ["Ca", 0.9857, 0.6522, 0.8268], ["O", 0.3778, 0.0428, 0.7576], ["O", 0.0231, 0.2087, 0.6409], ["O", 0.3634, 0.645, 0.9654], ["O", 0.5215, 0.2439, 0.6507], ["Ca", 0.1746, 0.5601, 0.6128], ["O", 0.0374, 0.8856, 0.9242], ["Ca", 0.1157, 0.8798, 0.8842], ["Ca", 0.7935, 0.8102, 0.6108], ["Ca", 0.1307, 0.4475, 0.8359], ["Ca", 0.091, 0.7617, 0.67], ["O", 0.3189, 0.1369, 0.5906], ["Hf", 0.2169, 0.5791, 0.775], ["O", 0.0377, 0.2909, 0.9265], ["O", 0.6835, 0.1019, 0.6228], ["O", 0.8132, 0.1471, 0.9653], ["O", 0.7483, 0.179, 0.9132], ["Ca", 0.4343, 0.7027, 0.6699], ["Ca", 0.8942, 0.6155, 0.7398], ["Ca", 0.7546, 0.7084, 0.7897], ["O", 0.3994, 0.6167, 0.913], ["O", 0.0204, 0.4864, 0.9641], ["O", 0.1719, 0.3001, 0.687], ["Ca", 0.8327, 0.0649, 0.778], ["Hf", 0.2605, 0.0717, 0.73], ["Ca", 0.732, 0.238, 0.6596], ["O", 0.34, 0.6039, 0.7434], ["O", 0.532, 0.7732, 0.86], ["O", 0.0473, 0.3533, 0.7655], ["O", 0.8164, 0.8032, 0.8307], ["Hf", 0.8816, 0.5558, 0.6143], ["O", 0.8709, 0.0317, 0.7348], ["O", 0.4578, 0.9864, 0.5876], ["O", 0.81, 0.9473, 0.9121], ["Ca", 0.9058, 0.2549, 0.6083], ["Hf", 0.5448, 0.9005, 0.6138], ["O", 0.769, 0.7355, 0.7454], ["O", 0.6412, 0.8459, 0.7873], ["Ca", 0.1958, 0.5173, 0.9351], ["O", 0.4863, 0.9987, 0.9629], ["O", 0.1865, 0.8216, 0.966], ["O", 0.6711, 0.8851, 0.5869], ["O", 0.1696, 0.0373, 0.6495], ["Hf", 0.0589, 0.1068, 0.6699], ["Ca", 0.4736, 0.7267, 0.8185], ["O", 0.8657, 0.4713, 0.9174], ["Ca", 0.5295, 0.9927, 0.7799], ["Hf", 0.5155, 0.6407, 0.9429], ["Ca", 0.0539, 0.3984, 0.6707], ["Ca", 0.7162, 0.7737, 0.8752], ["O", 0.1624, 0.6385, 0.8566], ["O", 0.9312, 0.6632, 0.8702], ["O", 0.5954, 0.8109, 0.7011], ["O", 0.426, 0.2035, 0.7058], ["O", 0.7083, 0.3324, 0.963], ["O", 0.8407, 0.5592, 0.7876], ["Ca", 0.654, 0.9934, 0.9367], ["Ca", 0.0533, 0.2492, 0.7263], ["O", 0.112, 0.8872, 0.8199], ["Hf", 0.8619, 0.3097, 0.9406], ["O", 0.6243, 0.0079, 0.74], ["O", 0.9131, 0.4152, 0.6383], ["O", 0.5997, 0.7945, 0.6385], ["O", 0.1996, 0.6285, 0.6796], ["Ca", 0.5739, 0.7641, 0.7451], ["O", 0.9873, 0.9977, 0.5907], ["O", 0.1454, 0.6481, 0.9098], ["O", 0.2565, 0.2428, 0.7438], ["O", 0.8721, 0.2188, 0.6935], ["O", 0.0203, 0.1129, 0.8052], ["O", 0.2991, 0.1389, 0.9605], ["O", 0.6659, 0.8197, 0.9622], ["O", 0.301, 0.4995, 0.8032], ["Ca", 0.5387, 0.4614, 0.6351], ["O", 0.3596, 0.7134, 0.5924], ["O", 0.9942, 0.4963, 0.5876], ["O", 0.0477, 0.5147, 0.8036], ["O", 0.3292, 0.9512, 0.9078], ["O", 0.968, 0.3604, 0.8673], ["O", 0.4937, 0.5361, 0.6729], ["Ca", 0.1641, 0.1818, 0.6103], ["Hf", 0.4118, 0.0675, 0.6732], ["Ca", 0.234, 0.9221, 0.6129], ["Ca", 0.5335, 0.1875, 0.6088], ["Ca", 0.266, 0.7342, 0.7192], ["Hf", 0.9964, 0.5372, 0.8836], ["O", 0.9675, 0.9924, 0.9653], ["Ca", 0.7177, 0.7166, 0.6744], ["Hf", 0.7266, 0.0189, 0.7055], ["O", 0.0745, 0.905, 0.7477], ["O", 0.035, 0.0294, 0.868], ["Hf", 0.849, 0.8387, 0.9386], ["O", 0.1351, 0.3456, 0.5904], ["O", 0.6818, 0.6639, 0.9197], ["O", 0.0765, 0.7056, 0.6255], ["Ca", 0.0147, 0.668, 0.9414], ["Ca", 0.3817, 0.3875, 0.7049], ["O", 0.494, 0.4858, 0.5937], ["Ca", 0.1107, 0.1347, 0.9362], ["Ca", 0.9079, 0.162, 0.8888], ["O", 0.8008, 0.3871, 0.7422], ["O", 0.2667, 0.925, 0.6995], ["Hf", 0.927, 0.888, 0.722], ["O", 0.4968, 0.4751, 0.9619]]}, "definitions": "The barrier for holes is the channel's valence edge less the insulator's, and that for electrons is the insulator's conduction edge less the channel's. By our own rule, the glass's valence edge passes over one filled level for every 20 anions, which in oxides usually puts it 0.2 to 0.7 eV under the highest, and with nitrogen can put it further. Its conduction edge passes over up to as many empty levels that are spread over fewer than ten atoms.", "run_times": ["r²SCAN and HSE06 on the channel's crystal (4 atoms): 11 s on 16 vCPUs (Intel Xeon).", "melt, quench and vibrations of the glass with PET-MAD, 6 runs (108 atoms): 1,125 to 1,952 s each on 4 vCPUs (AMD EPYC, Intel Xeon).", "r²SCAN relaxation of the glass in the DFT code, 6 runs (108 atoms): 258 to 905 s each on 16 vCPUs (Intel Xeon).", "levels of the glass in the DFT code, once with HSE06 and twice with dielectric-dependent PBE0, 6 runs (108 atoms): 561 to 1,091 s each on 16 vCPUs (Intel Xeon).", "melt and quench of the insulator on the channel with PET-MAD, 10 runs (292 atoms): 621 to 1,936 s each on 16 vCPUs (AMD EPYC, Intel Xeon).", "r²SCAN relaxation of the stack in the DFT code, 10 runs (382 atoms): 521 to 1,952 s each on 16 vCPUs (Intel Xeon)."]}